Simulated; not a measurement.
{"formula": "SrCrPa2O8", "space_group": "Cmmm", "property": "magnetic ground state among collinear orders", "method": {"name": "r²SCAN", "program": "dft", "known_error": "On insulators without a U in our tests, it told rightly whether a magnet has a net moment or is an antiferromagnet in 124 of 135, missed measured ordered moments by 0.4 μB on average, and gave an order to 9 of 22 that really have none. Its competing phases and elements may have used any of our builds. Put on one zero, their energies agreed within 0.13 meV per atom in nine of ten, but about one magnetic run in fifty ended in another state."}, "notes": ["The moments are spins alone, and a site's is that within a sphere whose radius is about 0.4 of its atom's shortest bond.", "The values with spin–orbit coupling rest on a further run, with no atom moved and the spins started along c. All the others leave it out.", "Few compounds of Pa have been made, so a missing competing phase is likelier than usual."], "caution": "Some of these results are doubtful; see the notes after them.", "structure": {"cell": {"a": 6.838, "b": 7.107, "c": 7.023}, "sites": [["Sr", "2a", 0, 0, 0], ["Cr", "2d", 0, 0, 0.5], ["Pa", "4l", 0, 0.5, 0.2591], ["O", "4i", 0, 0.328, 0], ["O", "4j", 0, 0.2955, 0.5], ["O", "8o", 0.1906, 0, 0.3029]], "relaxed_in": "r²SCAN", "starting_structure": "a calculated one from the Alexandria database"}, "values": {"magnetic_order": "antiferromagnetic", "kind_of_order_is_decided_in_this_method": true, "net_moment_μB_per_formula_unit": 0.0, "site_moments_μB": {"Cr": [1.69, -1.69]}, "with_spin_orbit": {"sizes_of_spin_moments_μB": {"Cr": 1.7}}, "without_it_on_the_same_k_points": {"sizes_of_spin_moments_μB": {"Cr": 1.69}}, "list_of_orders": [{"order": "the ground state's order (spins opposed in all of the Cr–Cr pairs at 4.93 Å and all at 7.02 Å)", "energy_meV_per_magnetic_atom": -1.6}, {"order": "spins opposed in all of the Cr–Cr pairs at 4.93 Å and none at 7.02 Å", "energy_meV_per_magnetic_atom": -1.5}, {"order": "spins opposed in half of the Cr–Cr pairs at 4.93 Å and none at 7.02 Å", "energy_meV_per_magnetic_atom": -1.0}, {"order": "spins opposed in half of the Cr–Cr pairs at 4.93 Å and all at 7.02 Å", "energy_meV_per_magnetic_atom": -1.0}, {"order": "parallel spins", "energy_meV_per_magnetic_atom": 0}]}, "ground_state": {"method": "r²SCAN", "program": "dft", "energy_above_hull_meV_per_atom": 240}, "notes_on_the_results": {"notes": ["By their coarse meshes of k-points, the list's energies can be several meV off.", "Spins are opposed in all of the Cr–Cr pairs at 4.93 Å and in none at 6.84 Å.", "This is the lowest state found from 11 collinear starts. The list's distances and energies, per Cr, are from rougher runs with fewer k-points, on the structure relaxed from parallel spins. With the full k-points, and relaxed only where that promised a gain, this state lies 1.5 meV per Cr below parallel spins. Relaxing this order promised next to no gain, so its structure is the one to which the parallel start relaxed. The list leaves out further states, from 0.0 up.", "Without a U, the gap in r²SCAN of a compound with moments on an open d shell can be several times too narrow."]}}